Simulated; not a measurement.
{"formula": "LaIrPtGa2", "space_group": "P4/nmm", "property": "Bader charges", "method": {"name": "r²SCAN, with Bader's analysis of the density", "program": "our DFT code", "known_error": "In our tests on over 100 crystals, our DFT code's and VASP's mean charges of an element differed by 0.01 e in the median, and by about 0.3 e at most, in perchlorates, where our DFT code's match a calculation with all the electrons."}, "notes": ["A Bader charge is not an oxidation state: in a salt it's usually smaller, and in an alloy it also counts how the atoms share the space.", "Our own script averages the atoms' charges, and gives any maximum of the density on a bond between two like atoms of a non-metal or metalloid to those atoms.", "Electrons between the atoms, as in an electride, count as an atom's unless the density has a maximum there.", "The values leave out spin–orbit coupling."], "structure": {"origin_choice": 2, "cell": {"a": 4.343, "c": 10.17}, "sites": [["La", "2c", 0.25, 0.25, 0.2392], ["Ir", "2a", 0.75, 0.25, 0], ["Pt", "2c", 0.25, 0.25, 0.6308], ["Ga", "2b", 0.75, 0.25, 0.5], ["Ga", "2c", 0.25, 0.25, 0.8782]], "relaxed_in": "r²SCAN", "starting_structure": "a calculated one from the Open Quantum Materials Database"}, "values": {"mean_charges_e": {"La": 1.68, "Ir": -1.06, "Pt": -1.51, "Ga": 0.45}, "mean_basin_volumes_Å3": {"La": 20.8, "Ir": 21.9, "Pt": 25.7, "Ga": 13.7}}, "ground_state": {"method": "r²SCAN", "program": "our DFT code", "energy_above_hull_meV_per_atom": 0, "magnetic_order": "none"}, "run_times": {"this_property": ["Our DFT code, r²SCAN single point with Bader charges (10 atoms, 486 k-points): 37 s on 4 vCPUs (AMD EPYC)."]}}